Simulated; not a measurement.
{"formula": "Rb3K2NpO6", "space_group": "C2/m", "property": "effective masses", "method": {"name": "r²SCAN without spin–orbit coupling or phonons, as the bare bands' conductivity masses, averaged over each edge's carriers at 300 K", "program": "The DFT code and BoltzTraP2 26.3.1"}, "notes": ["A carrier's mass is the harmonic mean over directions.", "The distance to the next band is the least at one k-point, among the states within 0.1 eV of the edge.", "A density-of-states mass gives the effective density of states at 300 K, and can lie under the conductivity mass where a band isn't parabolic.", "Values are capped at 50 mₑ. A heavier mass is only rough, and the interpolation's noise can make it far too light.", "In reality an actinide's 5f bands are much changed by spin–orbit coupling and by correlation, which are left out, so the figures for any edge that is made of them are only a rough guide.", "Coordinates of k are in the reciprocal axes of the conventional cell.", "The remaining notes are on the crystal's structure and ground state.", "Where empty 5f levels set the gap, that in r²SCAN can be far narrower than a hybrid functional's, and we haven't tested it against measurement.", "With spin–orbit coupling a gap in r²SCAN is usually too narrow, so it needn't be nearer the real one than the gap without."], "caution": "Some of these results are doubtful; see the notes after them.", "values": {"electron_mass_mₑ": "over 50", "electron_masses_by_direction_mₑ": {"at 20° from the normal to the ab plane": "over 50", "at 20° from a": "over 50", "along b": "over 50"}, "electron_density_of_states_mass_mₑ": 39, "effective_density_of_conduction_states_at_300_K_per_cm3": 6.1e+21, "conduction_bottom_at": "zone-boundary point k = (0, 1, 0.5)", "distance_to_the_next_conduction_band_eV": 0.89, "hole_mass_mₑ": 5.9, "hole_masses_by_direction_mₑ": {"at 11° from [101]": 3.8, "along b": 8.0, "at 11° from [10−1]": 8.4}, "hole_density_of_states_mass_mₑ": 12, "effective_density_of_valence_states_at_300_K_per_cm3": 1.1e+21, "valence_top_at": "zone-boundary point k = (0, 1, 0)", "distance_to_the_next_valence_band_eV": 0.0}, "structure": {"cell": {"a": 6.565, "b": 11.238, "c": 6.605, "beta": 109.2}, "sites": [["Rb", "2a", 0, 0, 0], ["Rb", "4g", 0, 0.3253, 0], ["K", "4h", 0, 0.1654, 0.5], ["Np", "2d", 0, 0.5, 0.5], ["O", "4i", 0.3127, 0, 0.6912], ["O", "8j", 0.1901, 0.3722, 0.6888]], "relaxed_in": "r²SCAN", "starting_structure": "a calculated one from the Alexandria database"}, "ground_state": {"method": "r²SCAN", "program": "dft", "energy_above_hull_meV_per_atom": 0, "magnetic_order": "none"}, "notes_on_the_results": {"notes": ["Electrons, whose edge lies at the zone-boundary point k = (0, 1, 0.5): 690 mₑ at 20° from the normal to the ab plane, 870 at 20° from a and 880 along b, with a harmonic mean of 800. Their density-of-states mass, with all bands and valleys, is 39.0 mₑ. At the edge's own wavevector, the next band lies 0.97 eV higher. Among the states within 0.1 eV of the edge, that vertical distance falls to about 0.89 eV.", "The gap of these bands, 1.60 eV, is well under HSE06's with spin–orbit coupling, 2.93, so their edges may be other states than the real ones, or have other shapes."], "on_the_method": {"known_error": "We have no test on bands as narrow as its electrons' and holes', whose masses depend strongly on the functional, and whose real carriers often hop as small polarons."}}, "run_times": {"this_property": ["r²SCAN single point with band energies, 5 runs (12 atoms, 36 k-points): from 5 s (bands at 77 k-points) to 25 s (bands at 320 k-points) on 16 vCPUs, summing to 66 s.", "BoltzTraP2, band interpolation and Boltzmann transport (12 atoms, 7 bands, 414 irreducible k-points): 7 s on 4 vCPUs (Intel Xeon).", "Together these used 18 vCPU-minutes."]}}